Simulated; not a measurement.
{"formula": "CeB6", "space_group": "Pm-3m", "property": "the elastic constants, and the bulk, shear and Young's moduli", "method": {"name": "small strains, starting from the crystal as relaxed in vdW-DF3-opt2", "program": "VASP 6.6.1", "run_in": "vdW-DF3-opt2", "as_run": ["VASP strained the relaxed crystal, in vdW-DF3-opt2."], "in_general": "The cell is strained slightly along each independent direction, its atoms are relaxed, and the elastic constants are read from the stresses, in the ground state's own method and magnetic order. The moduli are Hill's means for a dense polycrystal at 0 K. They say how a perfect crystal gives at first, and nothing of when it yields or breaks. Our DFT code, VASP or ABINIT gives the forces and stresses, and our own scripts fit the constants to them. Outside our DFT code they also relax the atoms, and they correct VASP's stress for its cutoff."}, "notes": ["VASP strained the relaxed crystal, in vdW-DF3-opt2."], "structure": {"cell": {"a": 4.102}, "sites": [["Ce", "1a", 0, 0, 0], ["B", "6f", 0.1982, 0.5, 0.5]], "relaxed_in": "vdW-DF3-opt2", "starting_structure": "a measured one from the Crystallography Open Database"}, "values": {"bulk_modulus_in_GPa": 176, "shear_modulus_in_GPa": 124, "Young's_modulus_in_GPa": 302}, "notes_on_the_results": {"notes": ["Elastic constants in GPa (atoms relaxed under strains of about 2%): C₁₁ = 492, C₁₂ = 17.8, C₄₄ = 78.3.", "A polycrystal, by Hill's mean: bulk modulus 176 GPa, shear modulus 124 GPa, Young's modulus 302 GPa, Poisson's ratio 0.21."]}, "run_times": {"this_calculation": ["The learned potential PET-OMat, finite-difference Hessian to precondition DFT's relaxation, 3 runs (7 atoms): 10 s each on 4 vCPUs (AMD EPYC), summing to 30 s.", "VASP, vdW-DF3-opt2 relaxation in a fixed cell for the elastic constants, 3 runs (7 atoms, 17×17×17 k-mesh, spin-polarised): from 2.1 min (2 steps) to 24 min (3 steps) on 16 vCPUs, summing to 40 min.", "Together these used 11 vCPU-hours."]}}